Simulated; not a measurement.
{"series": "Ni(acac)2* → Ni(acac)* + acac* (acac is acetylacetonate, C5H7O2) on NiSi(111)", "what_changes": "the layer that covers the face", "about": "These values are gathered from the members' own records, and the series may have further members that aren't given here. A pair of members is compared in the methods that have both. The methods disagree on it if two put it in opposite orders, each by more than any stated margin, and it's otherwise too close to tell if one is within that margin. Signs are counted likewise. A percentage is null where the mean size is within the margin. Agreement between methods doesn't show that they're right.", "quantities": [{"quantity": "the top above the free molecule, in eV", "methods_and_checks": ["Plane-wave PAW DFT. rev-vdW-DF2 made the structures and vibrations, from starts that learned potentials proposed, and r²SCAN+rVV10, optB88-vdW and RPBE are single points on those structures. optB88-vdW is close kin to rev-vdW-DF2, so their agreement shows little. RPBE has no dispersion, so it binds large fragments too weakly, to the slab and to each other. A star marks what is adsorbed. Energies are electronic, with no zero-point energy unless they say so. PET-MAD ran with D3 dispersion. A covered cell keeps its whole layer, and no barrier to getting through that is counted. Against 15 barriers of small molecules on Ru, Rh, Ir and NiAl, derived from measurements (three are those of functionals that match molecular beams, one of them RPBE), the mean absolute error was 0.41 eV (46% of the mean size) in rev-vdW-DF2, 0.50 (55%) in r²SCAN+rVV10, 0.35 (39%) in optB88-vdW and 0.16 (18%) in RPBE. On average rev-vdW-DF2 put the 7 from the gas 0.56 eV (77%) too low, the 5 splittings on the surface 0.29 eV (31%) too low and the 3 recombinations 0.28 eV (22%) too high. In rev-vdW-DF2, 29 differences between them of over 0.2 eV (0.87 on average) were 58% off, and 86% had the right sign. So rev-vdW-DF2 missed our pass mark (0.2 eV and 25%, with differences under 50% off and 85% right in sign). RPBE met it. Trends between faces are barely tested. No measured case had a halogen, a precursor or a large ligand, or was on Mo or a silicide. That check is of clean faces. Among spectators only two values were checked, water's binding among O on Ru and CO's barrier to burning among O on Rh (with 0.44 of a layer, against the measured 0.5), and the mean absolute error was 0.18 eV (20% of the mean size) in rev-vdW-DF2, 0.33 (37%) in r²SCAN+rVV10, 0.18 (21%) in optB88-vdW and 0.27 (30%) in RPBE. These are too few for a pass."], "members": [{"member": "none", "note": "The reactants are still whole on both sides of this saddle, so it only changes how they're bound. ", "rev-vdW-DF2": -2.42, "r²SCAN+rVV10": -3.09, "optB88-vdW": -2.58, "RPBE": 0.21}, {"member": "acac*, 2 in the cell, or 1.3 a nm² (acac is acetylacetonate, C5H7O2)", "note": "Its own record lists doubts.", "rev-vdW-DF2": -1.55, "r²SCAN+rVV10": -1.7, "optB88-vdW": -1.95, "RPBE": 0.95}, {"member": "Si*, 4 in the cell, or 2.6 a nm²", "note": "The reactants are still whole on both sides of this saddle, so it only changes how they're bound. ", "rev-vdW-DF2": -1.64, "r²SCAN+rVV10": -2.28, "optB88-vdW": -1.76, "RPBE": 0.52}, {"member": "I*, 6 in the cell, or 3.9 a nm²", "note": "On the lowest proposed path DFT found no saddle, and its products relaxed straight back to the reactants. The path may rise further, so the barrier is a lower bound for it. Its own record lists doubts.", "rev-vdW-DF2": -1.75, "r²SCAN+rVV10": -1.99, "optB88-vdW": -1.96, "RPBE": 1.82}, {"member": "Ni*, 12 in the cell, or 7.8 a nm²", "note": "Its own record lists doubts.", "rev-vdW-DF2": -2.06, "r²SCAN+rVV10": -2.13, "optB88-vdW": -2.21, "RPBE": 0.23}], "agreement": {"margin": 0.05, "all methods but RPBE": {"on_each_member's_sign": {"agree": 5, "disagree": 0}, "on_each_pair's_order": {"agree": 6, "disagree": 3, "too_close_to_tell": 1}}, "all methods": {"on_each_member's_sign": {"agree": 0, "disagree": 5}, "on_each_pair's_order": {"agree": 5, "disagree": 4, "too_close_to_tell": 1}}, "r²SCAN+rVV10 against rev-vdW-DF2": {"on_each_member's_sign": {"agree": 5, "disagree": 0}, "on_each_pair's_order": {"agree": 8, "disagree": 2}, "mean_difference": -0.354, "mean_absolute_difference_as_percent_of_the_mean_size": 18.8, "mean_absolute_difference_in_changes_between_members_as_percent_of_their_mean_size": 78.2}, "optB88-vdW against rev-vdW-DF2": {"on_each_member's_sign": {"agree": 5, "disagree": 0}, "on_each_pair's_order": {"agree": 8, "disagree": 1, "too_close_to_tell": 1}, "mean_difference": -0.208, "mean_absolute_difference_as_percent_of_the_mean_size": 11.0, "mean_absolute_difference_in_changes_between_members_as_percent_of_their_mean_size": 28.7}, "RPBE against rev-vdW-DF2": {"on_each_member's_sign": {"agree": 0, "disagree": 5}, "on_each_pair's_order": {"agree": 7, "disagree": 2, "too_close_to_tell": 1}, "mean_difference": 2.63, "mean_absolute_difference_as_percent_of_the_mean_size": 139.6, "mean_absolute_difference_in_changes_between_members_as_percent_of_their_mean_size": 146.3}}}]}